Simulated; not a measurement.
{"material": "amorphous Si₇₀H₃₀ at 1.919 g/cm³", "nominal_atomic_percent": {"H": 30.0, "Si": 70.0}, "how_its_cells_were_made": "Learned potentials (NEPs) cooled 6 melts of about 127 atoms (starting temperature 2000 to 2400 K) at 4.4 to 18 K/ps, at the stated density. Of several coolings of each, the amorphous one of lowest energy was annealed by the learned potential PET-MAD. The amorphous ones were 5 from NEP89 and 1 from the NEP fitted to PBEsol. VASP, in r²SCAN+rVV10 without spin, then relaxed each glass's atoms at 0 K. Springs hindered gas molecules from forming while it was hot. The density is an input. So fast a quench leaves far more dangling bonds than a real film has, and the composition may really crystallise or unmix.", "cell": "Number 3 of 6. One cell's values scatter about the glass's.", "atoms_in_the_cell": {"H": 38, "Si": 88}, "structure": {"method": "A learned potential's quench, last relaxed in r²SCAN+rVV10 by our DFT code.", "cubic_cell_side_angstrom": 12.95, "positions_angstrom": {"H": [[2.68, 1.92, 3.92], [7.9, 2.76, 6.42], [3.19, 1.78, 8.52], [12.58, 5.74, 3.71], [0.36, 4.32, 2.71], [9.83, 11.48, 7.07], [4.52, 2.75, 7.24], [10.61, 4.01, 3.91], [0.55, 8.65, 6.86], [7.89, 12.27, 6.01], [1.83, 2.77, 7.42], [9.92, 5.21, 8.57], [2.01, 7.32, 5.52], [9.2, 6.29, 5.78], [2.53, 5.03, 5.82], [4.97, 1.91, 2.6], [7.02, 5.87, 4.77], [6.87, 0.74, 7.52], [8.31, 6.86, 3.43], [4.58, 5.04, 4.11], [9.21, 1.02, 8.13], [11.06, 1.11, 6.78], [11.95, 4.7, 9.8], [2.18, 7.51, 1.2], [12.79, 6.44, 6.16], [12.21, 7.68, 8.46], [7.46, 1.31, 9.74], [4.81, 0.75, 5.0], [12.59, 12.4, 4.83], [6.9, 1.36, 4.43], [0.18, 3.12, 9.54], [9.96, 8.13, 5.06], [6.93, 4.09, 3.13], [7.05, 8.31, 4.51], [9.93, 0.58, 4.92], [2.01, 2.56, 10.4], [2.59, 6.33, 3.62], [0.85, 2.15, 5.33]], "Si": [[4.57, 12.44, 5.77], [3.8, 5.7, 3.02], [3.0, 12.76, 10.73], [10.7, 9.43, 5.01], [5.17, 2.64, 10.61], [0.77, 10.92, 0.95], [3.74, 6.32, 10.59], [7.0, 6.32, 9.52], [7.77, 5.98, 6.06], [8.6, 4.73, 9.11], [3.02, 2.81, 11.46], [5.27, 4.78, 9.68], [0.23, 1.52, 1.86], [7.1, 7.5, 11.55], [9.26, 10.73, 3.75], [9.13, 4.16, 11.35], [6.03, 12.14, 2.35], [10.67, 11.68, 11.95], [9.32, 8.26, 11.22], [12.62, 8.71, 3.93], [10.28, 2.12, 10.96], [5.6, 10.86, 4.36], [9.02, 11.54, 10.35], [7.86, 3.23, 2.33], [10.49, 5.93, 1.42], [7.68, 0.36, 12.93], [12.69, 9.05, 0.04], [12.31, 1.9, 9.74], [1.2, 10.31, 3.17], [7.44, 0.98, 3.08], [6.2, 11.07, 9.19], [6.24, 2.19, 12.59], [2.38, 12.53, 6.49], [12.37, 11.34, 10.38], [0.59, 5.19, 12.61], [4.68, 9.07, 0.65], [2.44, 6.86, 8.66], [4.59, 7.69, 6.22], [8.7, 9.55, 1.7], [2.03, 0.77, 3.24], [2.95, 10.4, 1.54], [8.86, 0.83, 9.57], [10.84, 1.5, 2.03], [0.3, 7.43, 9.5], [6.66, 10.51, 0.69], [0.59, 9.37, 10.85], [0.79, 0.17, 0.14], [12.51, 11.46, 8.06], [1.86, 10.86, 8.03], [3.48, 5.68, 6.76], [12.25, 5.76, 10.79], [0.88, 3.7, 1.46], [9.41, 9.55, 9.09], [12.29, 6.78, 2.69], [8.62, 7.18, 2.01], [3.26, 8.9, 7.75], [4.52, 2.25, 1.22], [0.68, 0.29, 10.79], [7.49, 9.66, 7.7], [7.44, 3.97, 7.17], [3.03, 0.79, 12.85], [7.47, 4.06, 0.15], [4.9, 8.24, 11.39], [5.08, 4.11, 7.46], [10.72, 10.28, 7.24], [2.81, 4.97, 12.21], [10.35, 9.59, 12.91], [4.27, 1.04, 9.2], [3.2, 4.16, 1.4], [5.6, 8.49, 4.18], [7.64, 10.87, 5.54], [5.2, 7.31, 2.09], [10.03, 0.8, 12.85], [6.91, 6.33, 0.66], [2.54, 10.57, 10.28], [5.68, 12.85, 7.79], [10.12, 3.75, 2.52], [12.22, 0.82, 7.66], [6.62, 7.5, 7.47], [1.22, 1.63, 6.68], [4.49, 9.61, 9.59], [10.29, 6.15, 11.94], [9.59, 0.13, 3.53], [3.73, 12.59, 1.97], [0.76, 7.13, 0.93], [6.97, 11.58, 11.49], [0.59, 7.67, 5.76], [1.09, 12.1, 4.61]]}}, "density": {"method": "It's an input.", "g_per_cm3": 1.92}, "pressure": {"method": "The static pressure at that density, in r²SCAN+rVV10 by our DFT code.", "known_error": "It was within 1.5 GPa of VASP's in 19 films. It depends on the quench, and isn't a prediction of a deposited film's stress.", "gpa": 0.8}, "thermal_conductivity": {"method": "Calculated by the harmonic theory of Allen and Feldman, in r²SCAN+rVV10 without spin, by our plane-wave PAW DFT code. That relaxed the cell's atoms again at its volume, to 0.003 eV/Å, and found its force constants by perturbation theory, at 500 eV and the k-point (¼, ¼, ¼). They were interpolated to 4×4×4 wavevectors. The long-ranged forces of the Born charges are left out in this cell, where the filled and empty levels at that k-point, which may be a defect's, lie within 0.5 eV, and the levels there are smeared by 0.05 eV. A mode's diffusivity sums its couplings to the others by the heat flux, and we gave that sum's delta function a Gaussian's standard deviation of 1.1 meV, which is four spacings of the lower half of the modes. The modes have Bose–Einstein statistics, and the structure is frozen at every temperature. Anharmonicity, the long free paths of sound waves, any electrons' heat and a film's interfaces are left out.", "known_error": "It failed its check, and can read far too low. For 17 films of silicon nitride, silicon and carbon at room temperature, it gave a median 0.7 of the measured value, and 0.4 to 1.0 for eight in ten. It told them apart no better than one constant does. Hydrogenated silicon came out at a third of the measured value, and a bulk diamond-like carbon at under a tenth. Three carbon films read 0.8 to 1.5 at room temperature, and 0.4 to 0.9 at 100 K.", "at_300_k_w_per_m_k": 0.488, "along_x_y_and_z_at_300_k_w_per_m_k": [0.479, 0.512, 0.472], "by_temperature_w_per_m_k": {"100 K": 0.301, "150 K": 0.385, "200 K": 0.435, "250 K": 0.467, "300 K": 0.488, "400 K": 0.511, "500 K": 0.524, "600 K": 0.531}}, "run_times": ["r²SCAN+rVV10 relaxation, perturbation theory and Allen–Feldman sums in our DFT code (126 atoms): 1,847 s on 16 vCPUs (AMD EPYC)."]}